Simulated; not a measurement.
{"formula": "RuAsPo", "space_group": "P2_1/c", "property": "electric field gradients and quadrupole couplings", "method": {"name": "r²SCAN", "program": "dft", "known_error": "In our tests on 74 crystals, 83 quadrupole couplings of various elements lay typically 10% from the measured ones, and within 25% four times in five, though small ones can be far off."}, "notes": ["The gradients are for atoms at rest. Vzz is the tensor's principal value of largest size. A coupling is the size of eQVzz/h, for the isotope's tabulated quadrupole moment Q (Stone, IAEA, INDC(NDS)-0833, 2021).", "Spin–orbit coupling is left out, which can move the gradients at and beside Po. In our tests it moved some heavy elements' by next to nothing, and Bi's in Bi₂Se₃ by over half.", "We haven't compared a gradient at Po with measurement, so the known error doesn't cover it.", "The remaining notes are on the crystal's structure and ground state.", "Nearly all the compounds of Po from which the hull is built are copies of like elements' compounds, so a missing competing phase is likelier than usual."], "caution": "Some of these results are doubtful; see the notes after them.", "values": {"sites": {"Ru": {"Vzz_1e21_V_per_m2": 4.19, "asymmetry": 0.79, "isotope": "101Ru", "quadrupole_coupling_size_MHz": 46.6, "highest_NQR_line_MHz": 12.8}, "As": {"Vzz_1e21_V_per_m2": -18.6, "asymmetry": 0.88, "Vzz_axis": "at 35° to its shortest bond (to Ru)", "isotope": "75As", "quadrupole_coupling_size_MHz": 140, "highest_NQR_line_MHz": 78.2}, "Po": {"Vzz_1e21_V_per_m2": 26.7, "asymmetry": 0.36}}}, "structure": {"cell": {"a": 6.558, "b": 6.448, "c": 6.565, "beta": 113.48}, "sites": [["Ru", "4e", 0.2063, 0.0157, 0.2029], ["As", "4e", 0.1403, 0.1473, 0.8352], ["Po", "4e", 0.3447, 0.6253, 0.1376]], "relaxed_in": "r²SCAN", "starting_structure": "a guess, made by putting other elements into another crystal's structure, with its cell estimated from like compounds, by learned potentials and a fit to DFT's volumes"}, "ground_state": {"method": "r²SCAN", "program": "dft", "energy_above_hull_meV_per_atom": 0, "magnetic_order": "none"}, "notes_on_the_results": {"notes": ["By Löwdin's projections, As's p orbital along the axis of Vzz holds 1.26 electrons, and the two across it 1.07 each on average. These counts move charge from anions to cations, so they compare only between sites with like neighbours, and to about 0.03 electron. In our tests an imbalance of under 0.2 electron followed the gradient poorly.", "Where the asymmetry is near 1, Vzz's sign and axis say little.", "The remaining notes are on the crystal's structure and ground state.", "Spin–orbit coupling narrows the gap in r²SCAN little, if at all. In our tests on such compounds of Pb, Bi or Po, that gap was typically 20 to 30% narrower than HSE06's, which may itself be too wide."]}, "run_times": {"this_property": ["r²SCAN single point with electric field gradients (12 atoms, 144 k-points): 57 s on 4 vCPUs (Intel Xeon).", "r²SCAN single point (12 atoms, 144 k-points): 67 s on 4 vCPUs (Intel Xeon).", "Together these used 8.3 vCPU-minutes."]}}